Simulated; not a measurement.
{"formula": "Mn2Fe2NiIrGa2", "space_group": "P-4m2", "property": "orbital make-up of the electronic states", "method": {"name": "r²SCAN, with Löwdin's projections of the states", "program": "our DFT code", "known_error": "In our tests on 61 crystals, our DFT code and VASP agreed within 0.05 eV on a centre and 1 point on a share nine times in ten, but another choice of orbitals often changes a share by 10 to 60% of itself, and typically moves a centre by 0.1 eV, or by 0.3 for an early metal's d and 0.7 for a metal's p."}, "notes": ["Our DFT code projects the states on free atoms' orbitals, made orthogonal by Löwdin's method, and our own script averages over energy, so counts and shares are approximate.", "A shell's centre is the mean energy of the middle 80% of its filled states, over all its element's atoms, and its marks are the means around their 10% and 90% points. Its count includes its share of the bonds, so a formally empty shell has one too.", "Energies are from the Fermi level, and states are counted down to −12 eV, or −17 for Ga 4s and Ga 4p. A shell may have gaps between its marks, so its centre is a mean and needn't be a level. Weight in a distant band can pull a mark far out, and the centre too.", "Densities of states are of both spins, and are converged to about 5%, except beside narrow peaks and in dips. Those at the Fermi level are averaged over about 0.1 eV, so beside a steep edge they take in its tail.", "The rest of the states lies in shells that aren't named, such as most elements' outer s, or in no orbital, as between the atoms. Most metals' empty p shells aren't projected on, so their neighbours' counts and shares take in part of that weight.", "These states are calculated without spin–orbit coupling, which would split Ir 5d.", "The remaining notes are on the crystal's structure and ground state.", "r²SCAN puts the magnetic metals Cr, Fe and Co too low in energy beside many of their compounds, so one that has been made can seem unstable, most of all where that element is among its competing phases.", "r²SCAN can give a metal moments that are too large, or that the real one lacks, and can choose the wrong order."], "caution": "The crystal's structure or ground state is in some doubt; see the notes after the results.", "structure": {"cell": {"a": 4.05, "c": 6.165}, "sites": [["Mn", "2g", 0, 0.5, 0.2344], ["Fe", "1a", 0, 0, 0], ["Fe", "1c", 0.5, 0.5, 0.5], ["Ni", "1b", 0.5, 0.5, 0], ["Ir", "1d", 0, 0, 0.5], ["Ga", "2g", 0, 0.5, 0.7698]], "relaxed_in": "r²SCAN", "starting_structure": "a calculated one from the Open Quantum Materials Database"}, "values": {"filled_shells": {"Mn 3d": {"electrons_per_atom": 5.7, "centre_eV": -2.54, "lower_mark_eV": -4.6, "upper_mark_eV": -0.8}, "Fe 3d": {"electrons_per_atom": 6.8, "centre_eV": -2.09, "lower_mark_eV": -4.4, "upper_mark_eV": -0.4}, "Ni 3d": {"electrons_per_atom": 8.8, "centre_eV": -2.25, "lower_mark_eV": -3.8, "upper_mark_eV": -1.0}, "Ir 5d": {"electrons_per_atom": 8.1, "centre_eV": -3.22, "lower_mark_eV": -5.3, "upper_mark_eV": -1.1}, "Ga 4s": {"electrons_per_atom": 1.3, "centre_eV": -7.62, "lower_mark_eV": -9.5, "upper_mark_eV": -2.9}, "Ga 4p": {"electrons_per_atom": 2.7, "centre_eV": -3.9, "lower_mark_eV": -6.5, "upper_mark_eV": -1.0}}, "states_at_the_fermi_level_per_eV_per_atom": 0.62, "mean_states_per_eV_per_atom_in_ranges_from_the_fermi_level": {"−1.5 to 0 eV": 1.11, "−0.3 to 0 eV": 0.79, "0 to 0.3 eV": 0.4, "0 to 1.5 eV": 0.5}, "shares_at_the_fermi_level_percent": {"Fe 3d": 45, "Mn 3d": 18, "Ir 5d": 11, "Ga 4p": 9, "Ni 3d": 8, "Ga 4s": 1, "the rest": 7}, "states_at_the_fermi_level_per_eV_per_atom_of_its_element": {"Mn 3d": 0.46, "Fe 3d": 1.12, "Ni 3d": 0.4, "Ir 5d": 0.55, "Ga 4s": 0.026, "Ga 4p": 0.23}}, "ground_state": {"method": "r²SCAN", "program": "our DFT code", "energy_above_hull_meV_per_atom": 92, "magnetic_order": "antiferromagnetic"}, "notes_on_the_results": {"notes": ["Within 1.5 eV of the Fermi level the density of states, per eV and atom and averaged over about 0.1 eV, is highest (1.69) at −1.45 eV. Within 1.5 eV of the Fermi level it is lowest (0.33) at +0.25 eV.", "The remaining notes are on the crystal's structure and ground state.", "In its magnetic order, a distortion strains the crystal by up to 0.4% and shifts atoms by up to 0.03 Å, which is averaged out in the structure that is given."]}, "run_times": {"this_property": ["Our DFT code, r²SCAN single point with density of states (16 atoms, 243 k-points, 1,536-point k-mesh for the density of states, spin-polarised): 1.9 min on 16 vCPUs (AMD EPYC)."]}}